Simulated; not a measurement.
{"formula": "Zr5FeSn3", "space_group": "P6_3/mcm", "property": "magnetic ground state among collinear orders", "method": {"name": "r²SCAN", "program": "dft", "known_error": "On metals of V to Ni other than oxides and halides in our tests, it told rightly whether a magnet has a net moment or is an antiferromagnet in 82 of 96, made strong magnets' net moments 14% too large on average, and gave moments to 13 of 22 that have no magnetic order. Its competing phases and elements may have used any of our builds. Put on one zero, their energies agreed within 0.13 meV per atom in nine of ten, but about one magnetic run in fifty ended in another state."}, "notes": ["The moments are spins alone, and a site's is that within a sphere whose radius is about 0.4 of its atom's shortest bond.", "A label such as Zr2 counts that element's sites, in the structure's order.", "The values with spin–orbit coupling rest on a further run, with no atom moved and the spins started along c. All the others leave it out.", "Moments that are too large can reverse the polarisation's sign, as they do in iron.", "r²SCAN puts the magnetic metals Cr, Fe and Co too low in energy beside many of their compounds, so one that has been made can seem unstable, most of all where that element is among its competing phases.", "In our tests r²SCAN made most magnetic metals' net moments too large, a few by over half. A weak moment can be several times too large, and even a large one may not be real."], "caution": "Some of these results are doubtful; see the notes after them.", "structure": {"cell": {"a": 8.67, "c": 5.869}, "sites": [["Zr", "4d", "1/3", "2/3", 0], ["Zr", "6g", 0.2582, 0, 0.25], ["Fe", "2b", 0, 0, 0], ["Sn", "6g", 0.6122, 0, 0.25]], "relaxed_in": "r²SCAN", "starting_structure": "a guess, made by putting other elements into a known structure and scaling its cell"}, "values": {"magnetic_order": "ferromagnetic", "kind_of_order_is_decided_in_this_method": true, "net_moment_μB_per_formula_unit": 1.14, "magnetisation_T": 0.07, "site_moments_μB": {"Zr2": -0.25, "Fe": 2.4, "Sn": 0.05}, "spin_polarisation_at_fermi_level_percent": -1, "with_spin_orbit": {"sizes_of_spin_moments_μB": {"Zr": {"from": 0.01, "to": 0.25}, "Fe": 2.41}, "net_spin_moment_μB_per_formula_unit": 1.13}, "without_it_on_the_same_k_points": {"sizes_of_spin_moments_μB": {"Zr": {"from": 0.01, "to": 0.25}, "Fe": 2.41}, "net_spin_moment_μB_per_formula_unit": 1.13}, "list_of_orders": [{"order": "parallel spins", "energy_meV_per_magnetic_atom": 0}, {"order": "spins opposed in none of the Fe–Fe pairs at 2.93 Å and 1/3 at 8.67 Å", "energy_meV_per_magnetic_atom": 10.3}, {"order": "spins opposed in none of the Fe–Fe pairs at 2.93 Å and 2/3 at 8.67 Å", "energy_meV_per_magnetic_atom": 17.4}, {"order": "spins opposed in half of the Fe–Fe pairs at 2.93 Å and 2/3 at 8.67 Å", "energy_meV_per_magnetic_atom": 68}, {"order": "spins opposed in all of the Fe–Fe pairs at 2.93 Å and 2/3 at 8.67 Å", "energy_meV_per_magnetic_atom": 88}]}, "ground_state": {"method": "r²SCAN", "program": "dft", "energy_above_hull_meV_per_atom": 26}, "notes_on_the_results": {"notes": ["By their coarse meshes of k-points, the list's energies can be several meV off.", "The polarisation is averaged over about 0.1 eV, and is negative since it favours the minority spin.", "This is the lowest state found from eight collinear starts. The list's distances and energies, per Fe, are from rougher runs with fewer k-points, on the structure relaxed from parallel spins. With the full k-points, and relaxed only where that promised a gain, the best other state of short period (spins opposed in none of the pairs at 2.93 Å and 2/3 at 8.67 Å) lies 21 meV per Fe higher. An order that turns over less often, as with two layers up and two down, or unevenly, as with one spin in four, lies closer to parallel spins, at +12.5 meV per Fe with the full k-points, but isn't counted as the best other state. The list leaves out further states, from +72 up."]}}